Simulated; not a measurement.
{"formula": "Sm(SeO3)Cl", "space_group": "Pnma", "property": "point defect", "of": {"defect": "interstitial O"}, "method": {"name": "HSE06 supercell at one k-point, with the atoms held where r²SCAN left them after a search in PBEsol, and corrected for its size", "program": "VASP 6.6.1, with our DFT code for the band gap and the permittivities, and pydefect 0.10.1 for the correction"}, "notes": ["Charges from +2 to −2 were calculated, in a supercell of 48 atoms whose images lie 10.2 Å apart. There, at one mean-value k-point, away from Γ, VASP relaxed 18 defect structures with PBEsol, and then, with r²SCAN, the best at each charge that the defect held. A relaxation stops, often at its first step in the second functional, once it is predicted to gain under 4 meV more in the first or 8 meV in the second, and that gain is counted. One that runs out of steps may have up to 50 meV left. The size correction (after Kumagai and Oba) uses a static permittivity of 7.7 to 9.0 by axis.", "Each charge's spin was chosen at a k-point that splits degenerate levels, and in PBEsol unless another came close there, so a higher one may be the true one. Only its likeliest places were calculated, so a lower one may have been missed. Only the nearest neighbours are listed, so longer bonds may be left out.", "The remaining notes are on the crystal's structure and ground state.", "Sm is calculated as trivalent, with its 4f electrons held in the core, so their moment and levels are left out. Its PAW file is pslibrary's, regenerated with an added f projector that was set by agreement with VASP.", "Sm's empty 4f level may really lie below the conduction band, and narrow the gap.", "The gap in r²SCAN is usually too narrow, unless a real 4f level lies inside it."], "caution": "Some of these results are doubtful; see the notes after them.", "values": {"host_band_gap_eV": 6.04, "stable_charges": [2, 0, -2], "transition_levels": [{"charges": "+2/0", "above_valence_band_eV": 0.75, "below_conduction_band_eV": 5.29}, {"charges": "0/-2", "above_valence_band_eV": 3.12, "below_conduction_band_eV": 2.92}]}, "structure": {"cell": {"a": 7.38, "b": 7.104, "c": 8.974}, "sites": [["Sm", "4c", 0.1087, 0.25, 0.0382], ["Se", "4c", 0.213, 0.25, 0.6308], ["Cl", "4c", 0.4438, 0.25, 0.1823], ["O", "4c", 0.2519, 0.25, 0.8145], ["O", "8d", 0.143, 0.5754, 0.0688]], "relaxed_in": "r²SCAN", "starting_structure": "a calculated one from the Materials Project"}, "ground_state": {"method": "r²SCAN", "program": "our DFT code", "energy_above_hull_meV_per_atom": 0, "magnetic_order_without_4f_moments": "none"}, "notes_on_the_results": {"notes": ["VASP then ran HSE06 on five of the defect's structures and on the perfect cell, with the atoms held. Those are the states that were stable in r²SCAN or might become so, and the hybrid hasn't tested any other charge. The valence-band top is the perfect cell's highest level, moved by r²SCAN's step from its k-point to the true top, and the gap of 6.0 eV is HSE06's by our DFT code. The 4f electrons of Sm are held in the core, so any band edge, level or trapping that they would bring is left out.", "As the Fermi level rises through the gap, the defect's charge goes from +2 to 0, then −2. (+2/0) lies 0.75 eV above the valence-band top and 5.29 eV below the conduction-band bottom. It takes more than one electron at once (negative U), and there the charge +1 lies 0.20 eV higher. (0/−2) lies 3.12 eV above the valence-band top and 2.92 eV below the conduction-band bottom. It takes more than one electron at once (negative U), and there the charge −1 lies 0.10 eV higher.", "Counting from the valence-band top, the study from r²SCAN's energies, in the same gap, has (+2/+1) at 0.73 eV; (+1/0) at 0.75 eV; (0/−1) at 2.97 eV; (−1/−2) at 3.00 eV.", "At a charge of −2, it has 2 Sm at 2.10 to 2.18 Å, and one Cl atom has moved 1.5 Å away from it. At a charge of 0, it has 1 Cl at 1.70 Å, and one Cl atom has moved 1.1 Å away from it. At a charge of +2, with two unpaired electrons and 94% of the atoms' spin on two O, it has 1 O at 1.23 Å, and one Se atom has moved 0.7 Å away from it.", "At a charge of +2, HSE06 leaves a force of 1.7 eV/Å, net of any in the perfect cell, on an atom, so that state might gain up to some tenths of an eV by relaxing.", "In the study in r²SCAN, the last hole at a charge of +2 is bound hardly more deeply, if at all, than one that traps itself in the perfect crystal, which gains 0.77 eV with its self-interaction avoided. So it may belong or pass to the host, and that charge may not be stable. HSE06 often makes so wide a gap too narrow, by a few tenths of an eV or, in the widest, by over 2 eV, so levels may lie further from one edge or both than is given, and one just inside the true gap may be missed."], "on_the_method": {"known_error": "This sort of defect wasn't checked systematically, but donors' levels deeper than 0.1 eV were 0.3 eV from measured ones on average, and anion vacancies' 0.5 eV."}}, "run_times": {"this_property": ["Our DFT code, r²SCAN single point (24 atoms, 24 k-points): 25 s on 4 vCPUs (Intel Xeon).", "Our DFT code, HSE06 single point with band energies (24 atoms, 3×3×3 k-mesh, bands at 3 k-points): 4.9 min on 16 vCPUs (Intel Xeon).", "Our DFT code, r²SCAN single point with band energies (24 atoms, 54 k-points, bands at 4 k-points): 47 s on 4 vCPUs (Intel Xeon).", "Our DFT code, r²SCAN DFPT Γ-point phonons, permittivity and Born charges with their ground state (24 atoms, 24 k-points, 32-point k-mesh for the field's response in a reduced basis): 9.6 min on 16 vCPUs (AMD EPYC).", "pydefect, finite-size charge corrections, 21 runs: 1 to 4 s each on 4 vCPUs (AMD EPYC), summing to 50 s.", "Its runs, timed or not, include those on the perfect crystal, and the semilocal search for the defect's structures."]}}